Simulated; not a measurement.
{"property": "hyperfine couplings of a paramagnetic defect, as ESR and ENDOR would see them", "host": "4H-SiC", "formula": "SiC", "defect": "S on a site of C next to vanadium (V, which isn't a vacancy) on a site of Si", "symbol": "S_C–V_Si", "charge": 2, "spin_S": "1/2", "lies_on": "the quasi-cubic site of C and the quasi-cubic site of Si", "method": "Every coupling is calculated by DFT, and not measured, in the plane-wave PAW program VASP 6.6.1 (a patched build), with the tensors as in Szász, Hornos, Marsman and Gali (Phys. Rev. B 88, 075202). Each is under its method's name: the screened hybrid HSE06; DD-PBE0, an unscreened hybrid with a share of 1/ε∞ = 0.151 of exact exchange (with ε∞ from r²SCAN in our DFT code); the meta-GGA r²SCAN; or the GGA PBEsol. With less exact exchange a trapped carrier tends to spread further. The cell has 160 sites, on r²SCAN's lattice from our DFT code, with the Γ point alone, a cutoff of 400 eV and the PAW files C, S_GW, Si_GW and V_pv. The starting structure and the spin came from an earlier search over sites, shapes and spins, in r²SCAN and HSE06 in our DFT code. HSE06 relaxed it at that spin, aiming at forces under 0.05 eV/Å. Each method was then made self-consistent at that one structure and spin, from HSE06's orbitals. To show the one k-point's error, which is probably smaller in the hybrids, PBEsol was also run on a 2×2×2 Monkhorst–Pack mesh. The contact term includes VASP's perturbative term for the core's polarisation at C and V, which VASP finds with a GGA's potential in every method. It leaves out the frozen core's polarisation at S and Si. The calculation is scalar-relativistic, with no spin–orbit coupling, and so has no g shift and no orbital term. It has no vibrations either. Nuclear spins, moments and abundances are from EasySpin's table, after Stone (IAEA INDC(NDS)-0658 and 0650). For V the quadrupole moment is from Stone's later table (INDC(NDS)-0833).", "lab_check": "For transition-metal guests' own nuclei, the method missed its check against 28 measured couplings: HSE06's median error in a coupling's size was 39%, with 8 within 30%. DD-PBE0's was 39%, r²SCAN's 51% and PBEsol's 48%. Even the 16 d³ and d⁵ ions of V to Fe, which have little orbital moment, were all too small in size in HSE06, by 30 to 57%. The 5 d⁷ and d⁸ ions of Co, Ni and Cu, whose orbital term is left out, were all too large, by 15 to 216%. For nuclei other than transition-metal guests' own, the method passed its check against 73 measured couplings of 45 centres: HSE06's median error in a coupling's size was 7%, with 65 within 30%. DD-PBE0's was 7%, r²SCAN's 10% and PBEsol's 19%. HSE06's median error in 16 measured quadrupole couplings' sizes was 8%, and 58 of 71 centres had the point group of their source's model. Signs weren't checked, and many of the measured values were read from abstracts or from others' tables. Another 8 measured centres have no finished calculation.", "known_error": "In tests in HSE06 on a few centres, the largest coupling of the atom with the most spin changed by up to 7% in a cell twice as large (5 centres, in SiC, AlN, Si₃N₄ and HfO₂), by up to 3% with a higher cutoff and finer grids (9 centres), and by under 1% when relaxed further (10). In the first two of those tests, weaker couplings changed by up to 11% and 6%. All of those were at the Γ point. For five more centres in smaller cells of InGaZnO₄, In₂O₃ and ZnO, three of them at a mean-value point, the higher cutoff and finer grids changed none by over 4%. In narrower gaps the spin reaches further, and the errors are larger: for Se⁺ in Si, in PBEsol, 512 sites on a mesh changed the nearest Si's coupling by about 20%, and a weaker one by over a factor of two. Each PAW file was tested on a few small radicals or free ions, against all-electron X2C in PySCF in the same functional, with the coupling's operator by our own code. Each isotope below has VASP's error in a for the worst test with s-like spin, and for the worst with pure p or d spin, whose a comes from polarisation alone, where there was such a test. Those errors are percentages of the all-electron HSE06 value, and a positive one lies on the side away from zero. With p or d spin, much of r²SCAN's and PBEsol's difference from HSE06 in a is this error in the core's treatment, so b and the atoms' spins compare the functionals more fairly. The field gradients weren't tested in that way. Quadrupole couplings of B, Zn, Ga, Ge and In may be somewhat off. Searching 61 defects again, with three times the random moves, found a lower state at 7 of their 183 stable charges (4%).", "definitions": "Couplings are for H = S·A·I, with the state's whole spin S, and include the sign of the isotope's magnetic moment. The isotropic part a is the contact term. The axial part b is half of the dipolar principal value of largest size, so an axial tensor has a + 2b along its axis and a − b across it. At g = 2, 28.0 MHz splits a line by 1 mT. Vzz is the electric field gradient's principal value of largest size, and η is |Vxx − Vyy|/|Vzz|. In the methods other than HSE06, b and Vzz are from the principal values whose axes lie nearest to HSE06's. An atom's spin is the net spin, in electrons, of all the space that is nearer to it than to any other atom, so a vacancy's is shared among its neighbours. The parts by angular momentum are those within its PAW sphere, which misses much of a diffuse orbital and can take in some of a neighbour's. Places are in Å from the defect's middle. They and the axes are in the Cartesian frame of the primitive cell below. A small v is a vacancy.", "notes": ["Spin lies in the d shell of V. Except in high-spin d⁵ and octahedral d³, the missing orbital term can change its couplings by up to a factor of three, or even their sign."], "structure_in_HSE06": {"in_words": "One S lies on a 4-fold site of C, with 3 Si at 2.19 to 2.20 Å and 1 V at 2.38 Å. One V lies 0.69 Å from a 4-fold site of Si, with 4 C at 1.88 to 2.33 Å, 1 S at 2.38 Å and 1 Si at 2.61 Å. Those two atoms are 2.38 Å apart.", "atoms_as_element_x_y_z_spin": ["S 0.00 0.03 1.19 0.00", "V 0.00 -0.03 -1.19 0.98", "C 0.00 -1.91 -1.16 -0.05", "C -1.67 1.00 -1.18 0.00", "C 1.67 1.00 -1.18 0.00", "Si 1.74 -0.97 2.08 0.00", "Si -1.74 -0.97 2.07 0.00", "Si 0.00 2.04 2.07 0.00", "C 0.00 0.04 -3.52 0.01", "Si 0.00 -1.84 -3.07 0.00"]}, "spin_on_all_atoms_by_element": {"HSE06": {"C": -0.03, "S": 0.0, "Si": 0.04, "V": 0.98}, "DD-PBE0": {"C": 0.01, "S": 0.01, "Si": 0.05, "V": 0.93}, "r²SCAN": {"C": 0.0, "S": 0.01, "Si": 0.06, "V": 0.93}, "PBEsol": {"C": 0.07, "S": 0.01, "Si": 0.09, "V": 0.83}, "PBEsol on the mesh": {"C": 0.07, "S": 0.01, "Si": 0.08, "V": 0.84}}, "isotopes": {"⁵¹V": {"I": "7/2", "γ/2π_MHz/T": 11.213, "Q_barn": -0.052, "natural_abundance_percent": 99.75, "tests_on_radicals": {"with pure d spin": {"all_electron_a_in_HSE06_MHz": -278, "VASP's_error_percent": {"HSE06": 1, "PBEsol": 5}}}}, "³³S": {"I": "3/2", "γ/2π_MHz/T": 3.272, "Q_barn": -0.0678, "natural_abundance_percent": 0.76, "tests_on_radicals": {"with s-like spin": {"all_electron_a_in_HSE06_MHz": 230, "VASP's_error_percent": {"HSE06": 1, "r²SCAN": -3, "PBEsol": 3}}, "with pure p spin": {"all_electron_a_in_HSE06_MHz": 34.3, "VASP's_error_percent": {"HSE06": -1, "r²SCAN": -18, "PBEsol": 18}}, "VASP's_error_in_b_in_HSE06_percent": 0}}, "²⁹Si": {"I": "1/2", "γ/2π_MHz/T": -8.465, "natural_abundance_percent": 4.6832, "tests_on_radicals": {"with s-like spin": {"all_electron_a_in_HSE06_MHz": -416, "VASP's_error_percent": {"HSE06": 1, "r²SCAN": -5, "PBEsol": 2}}, "with pure p spin": {"all_electron_a_in_HSE06_MHz": -145, "VASP's_error_percent": {"HSE06": 3, "r²SCAN": -15, "PBEsol": 8}}, "VASP's_error_in_b_in_HSE06_percent": -1}}, "¹³C": {"I": "1/2", "γ/2π_MHz/T": 10.708, "natural_abundance_percent": 1.07, "tests_on_radicals": {"with s-like spin": {"all_electron_a_in_HSE06_MHz": 288, "VASP's_error_percent": {"HSE06": 1, "r²SCAN": 9, "PBEsol": 5}}, "with pure p spin": {"all_electron_a_in_HSE06_MHz": 83.2, "VASP's_error_percent": {"HSE06": 5, "r²SCAN": 40, "PBEsol": 19}}, "VASP's_error_in_b_in_HSE06_percent": 3}}}, "about_the_shells": "No symmetry was imposed on the runs. The approximate point group has those of the crystal's operations that keep the nearby atoms within 0.07 Å (0.2 Å in a flexible network, if its bonds match), and the main spins and their couplings within 15%, in HSE06 or on a mesh if one was run. Spins and tensors are averaged over it, since the supercell and its k-point often have less symmetry than the defect. Where they split like nuclei by more than that, the group found is too low. A shell is the nuclei of one element that lie about as far from the defect's middle and whose principal values match within about 5% of the largest, by symmetry or by chance. Its values are their mean, and its place, neighbours and axis are those of one of them. Only the defect's own atoms, those with the most spin and the most strongly coupled are given, and none that lies nearly as close to the defect's image in the next cell. The values are for one frozen structure, whose spin can be gathered on fewer atoms than ESR finds. A real centre that hops or tunnels between like distortions shows their average, and one on another of the host's sites may differ.", "approximate_point_group": "Cs", "shells": [{"nucleus": "⁵¹V", "count": 1, "role": "the defect's own and the one with the most spin in HSE06", "place_Å": "0.00 -0.03 -1.19", "neighbours": "4 C at 1.88 to 2.33 Å, 1 S at 2.38 Å and 1 Si at 2.61 Å", "spin_on_each_atom": {"HSE06": 0.985, "DD-PBE0": 0.934, "r²SCAN": 0.931, "PBEsol": 0.83, "PBEsol on the mesh": 0.836}, "spin_in_its_sphere_in_HSE06": {"s": 0.007, "d": 0.953}, "isotropic_a_MHz": {"HSE06": -121, "DD-PBE0": -110, "PBEsol": -96.1, "PBEsol on the mesh": -97.6}, "core's_part_of_a_in_HSE06_MHz": -241, "axial_b_MHz": {"HSE06": -90.1, "DD-PBE0": -85.6, "r²SCAN": -78.0, "PBEsol": -74.5, "PBEsol on the mesh": -75.0}, "principal_values_in_HSE06_MHz": [-301, -31.7, -30.4], "axis_of_b_in_HSE06": "0.00 1.00 0.10", "quadrupole_coupling_eQVzz/h_MHz": {"HSE06": 8.54, "DD-PBE0": 8.25, "r²SCAN": 7.71, "PBEsol": 7.55, "PBEsol on the mesh": 7.49}, "η_in_HSE06": 0.87}, {"nucleus": "³³S", "count": 1, "role": "the defect's own", "place_Å": "0.00 0.03 1.19", "from_the_nearest_atom_with_the_most_spin_Å": 2.38, "neighbours": "3 Si at 2.19 to 2.20 Å and 1 V at 2.38 Å", "spin_on_each_atom": {"HSE06": 0.001, "DD-PBE0": 0.005, "r²SCAN": 0.007, "PBEsol": 0.013, "PBEsol on the mesh": 0.012}, "spin_in_its_sphere_in_HSE06": {"s": -0.002, "p": -0.009, "d": 0.004}, "isotropic_a_MHz": {"HSE06": -9.37, "DD-PBE0": -8.44, "r²SCAN": -7.49, "PBEsol": -8.03, "PBEsol on the mesh": -8.05}, "axial_b_MHz": {"HSE06": -0.64, "DD-PBE0": -0.54, "r²SCAN": -0.36, "PBEsol": -0.47, "PBEsol on the mesh": -0.5}, "principal_values_in_HSE06_MHz": [-10.7, -8.89, -8.57], "axis_of_b_in_HSE06": "0.00 0.10 0.99", "quadrupole_coupling_eQVzz/h_MHz": {"HSE06": 4.21, "DD-PBE0": 4.09, "r²SCAN": 4.3, "PBEsol": 3.65, "PBEsol on the mesh": 4.16}, "η_in_HSE06": 0.09}, {"nucleus": "²⁹Si", "count": 2, "place_Å": "-1.63 0.98 -3.05", "from_the_nearest_atom_with_the_most_spin_Å": 2.67, "neighbours": "4 C at 1.86 to 1.93 Å", "spin_on_each_atom": {"HSE06": 0.012, "DD-PBE0": 0.014, "r²SCAN": 0.014, "PBEsol": 0.019, "PBEsol on the mesh": 0.018}, "spin_in_its_sphere_in_HSE06": {"s": 0.003, "p": 0.001, "d": 0.005}, "isotropic_a_MHz": {"HSE06": -29.2, "DD-PBE0": -30.8, "r²SCAN": -30.2, "PBEsol": -35.5, "PBEsol on the mesh": -33.3}, "axial_b_MHz": {"HSE06": -1.32, "DD-PBE0": -1.33, "r²SCAN": -1.38, "PBEsol": -1.35, "PBEsol on the mesh": -1.32}, "principal_values_in_HSE06_MHz": [-31.8, -28.4, -27.3], "axis_of_b_in_HSE06": "0.05 0.11 0.99"}, {"nucleus": "¹³C", "count": 1, "place_Å": "0.00 -1.91 -1.16", "from_the_nearest_atom_with_the_most_spin_Å": 1.88, "neighbours": "3 Si at 1.87 to 1.92 Å and 1 V at 1.88 Å", "spin_on_each_atom": {"HSE06": -0.053, "DD-PBE0": -0.043, "r²SCAN": -0.05, "PBEsol": -0.028, "PBEsol on the mesh": -0.028}, "spin_in_its_sphere_in_HSE06": {"s": -0.004, "p": -0.036}, "isotropic_a_MHz": {"HSE06": -18.5, "DD-PBE0": -15.1, "r²SCAN": -19.3, "PBEsol": -11.6, "PBEsol on the mesh": -11.7}, "core's_part_of_a_in_HSE06_MHz": 7.33, "axial_b_MHz": {"HSE06": -2.49, "DD-PBE0": -1.96, "r²SCAN": -2.22, "PBEsol": -1.43, "PBEsol on the mesh": -1.48}, "principal_values_in_HSE06_MHz": [-23.5, -16.1, -15.9], "axis_of_b_in_HSE06": "0.00 0.73 0.68"}, {"nucleus": "¹³C", "count": 2, "place_Å": "-1.67 1.00 -1.18", "from_the_nearest_atom_with_the_most_spin_Å": 1.95, "neighbours": "3 Si at 1.86 to 1.87 Å and 1 V at 1.95 Å", "spin_on_each_atom": {"HSE06": 0.005, "DD-PBE0": 0.012, "r²SCAN": 0.014, "PBEsol": 0.023, "PBEsol on the mesh": 0.023}, "spin_in_its_sphere_in_HSE06": {"s": -0.002, "p": -0.005}, "isotropic_a_MHz": {"HSE06": -14.0, "DD-PBE0": -12.1, "r²SCAN": -9.24, "PBEsol": -10.1, "PBEsol on the mesh": -10.3}, "core's_part_of_a_in_HSE06_MHz": 0.61, "axial_b_MHz": {"HSE06": 3.2, "DD-PBE0": 3.21, "r²SCAN": 3.24, "PBEsol": 3.37, "PBEsol on the mesh": 3.32}, "principal_values_in_HSE06_MHz": [-17.6, -16.7, -7.56], "axis_of_b_in_HSE06": "-0.02 -0.08 1.00"}, {"nucleus": "²⁹Si", "count": 2, "place_Å": "-3.12 0.03 -0.52", "from_the_nearest_atom_with_the_most_spin_Å": 3.19, "neighbours": "4 C at 1.87 to 1.90 Å", "spin_on_each_atom": {"HSE06": 0.002, "DD-PBE0": 0.003, "r²SCAN": 0.003, "PBEsol": 0.004, "PBEsol on the mesh": 0.004}, "spin_in_its_sphere_in_HSE06": {"s": 0.001, "p": 0.001}, "isotropic_a_MHz": {"HSE06": -7.68, "DD-PBE0": -7.26, "r²SCAN": -7.96, "PBEsol": -6.64, "PBEsol on the mesh": -6.76}, "axial_b_MHz": {"HSE06": -0.61, "DD-PBE0": -0.57, "r²SCAN": -0.55, "PBEsol": -0.48, "PBEsol on the mesh": -0.49}, "principal_values_in_HSE06_MHz": [-8.9, -7.29, -6.86], "axis_of_b_in_HSE06": "0.93 0.36 -0.07"}, {"nucleus": "¹³C", "count": 2, "place_Å": "-1.54 2.72 -3.67", "from_the_nearest_atom_with_the_most_spin_Å": 4.01, "neighbours": "4 Si at 1.86 to 1.89 Å", "spin_on_each_atom": {"HSE06": 0.008, "DD-PBE0": 0.009, "r²SCAN": 0.01, "PBEsol": 0.011, "PBEsol on the mesh": 0.011}, "spin_in_its_sphere_in_HSE06": {"s": 0.001, "p": 0.004}, "isotropic_a_MHz": {"HSE06": 6.66, "DD-PBE0": 7.53, "r²SCAN": 9.04, "PBEsol": 10.2, "PBEsol on the mesh": 9.6}, "core's_part_of_a_in_HSE06_MHz": -0.73, "axial_b_MHz": {"HSE06": 1.01, "DD-PBE0": 1.08, "r²SCAN": 1.11, "PBEsol": 1.21, "PBEsol on the mesh": 1.22}, "principal_values_in_HSE06_MHz": [8.67, 5.73, 5.57], "axis_of_b_in_HSE06": "-0.08 0.82 -0.57"}, {"nucleus": "²⁹Si", "count": 2, "place_Å": "-1.55 2.73 -0.51", "from_the_nearest_atom_with_the_most_spin_Å": 3.23, "neighbours": "4 C at 1.86 to 1.90 Å", "spin_on_each_atom": {"HSE06": 0.003, "DD-PBE0": 0.004, "r²SCAN": 0.004, "PBEsol": 0.005, "PBEsol on the mesh": 0.005}, "spin_in_its_sphere_in_HSE06": {"s": 0.001, "p": 0.001}, "isotropic_a_MHz": {"HSE06": -6.27, "DD-PBE0": -6.32, "r²SCAN": -7.65, "PBEsol": -7.05, "PBEsol on the mesh": -6.78}, "axial_b_MHz": {"HSE06": -0.72, "DD-PBE0": -0.72, "r²SCAN": -0.78, "PBEsol": -0.72, "PBEsol on the mesh": -0.73}, "principal_values_in_HSE06_MHz": [-7.71, -5.82, -5.28], "axis_of_b_in_HSE06": "-0.21 0.98 0.00"}], "agreement_between_methods": {"about": "Each is against HSE06. The overlap is 1 − Σ|s − s′|/Σ(|s| + |s′|) over all atoms, and is 1 where their spins are the same. The counts and the mean are over the shells above that have a principal value of 5 MHz or more in HSE06, and the mean is of the changes' sizes, in the principal value whose axis lies nearest to that of HSE06's largest.", "DD-PBE0": {"overlap_of_the_atoms'_spins": 0.96, "shells_with_the_same_sign_of_a": "8 of 8", "same_strongest_shell": true, "mean_change_in_the_largest_principal_value_percent": 9}, "r²SCAN": {"overlap_of_the_atoms'_spins": 0.95, "shells_with_the_same_sign_of_a": "8 of 8", "same_strongest_shell": true, "mean_change_in_the_largest_principal_value_percent": 16}, "PBEsol": {"overlap_of_the_atoms'_spins": 0.86, "shells_with_the_same_sign_of_a": "8 of 8", "same_strongest_shell": true, "mean_change_in_the_largest_principal_value_percent": 23}}, "host_crystal": {"space_group": "P6_3mc", "primitive_cell_Å": ["3.0779 0.0000 0.0000", "-1.5390 2.6655 0.0000", "0.0000 0.0000 10.0772"], "supercell_matrix": [[0, 4, 0], [2, -1, -1], [-5, -2, 0]], "nearest_image_Å": 12.3}, "run_times": ["a rough start in PBEsol or PBEsol+U, an HSE06 relaxation, and the couplings in HSE06 and then in the three other methods, and in PBEsol on a mesh, in VASP (160 atoms): 8,159 s on 16 vCPUs (Intel Xeon)."]}